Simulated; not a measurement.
{"formula": "PdPt2Be3", "space_group": "P-3m1", "property": "relaxed structure and formation energy", "method": {"name": "r²SCAN", "program": "our DFT code", "known_error": "On alloys and other crystals with few anions or none in our tests, it missed measured formation enthalpies by 0.05 eV per atom and volumes by 1.5% on average. Its competing phases and elements may have used any of our builds. Put on one zero, their energies agreed within 0.13 meV per atom in nine of ten, but about one magnetic run in fifty ended in another state."}, "notes": ["A learned potential took the relaxation's first steps, and DFT finished it. No distortion of lower symmetry was looked for, except any that an order of spins or orbitals brings, so the crystal may be unstable against one.", "The values with spin–orbit coupling rest on a further run, with no atom moved. All the others leave it out. In our tests on six compounds, our DFT code and VASP differed by 0.01 eV per atom on average in the coupling's effect on the formation energy.", "The hull is built from a list of measured and predicted phases of these elements, in the same method. Most of those were relaxed by a learned potential and then loosely by DFT, which in a few left the potential's cell as it was.", "In our tests the cohesive energies of 22 transition metals missed by 0.4 eV per atom on average, and a compound carries its elements' errors in proportion.", "The states at the Fermi level are averaged over about 0.1 eV.", "A label such as Be1 counts that element's sites, in the structure's order.", "The formation energy is relative to fcc Pd (ferromagnetic in r²SCAN, unlike the real metal; the moments lower that metal by about 10 meV per Pd atom), fcc Pt and hcp Be.", "Our list of phases has no other structure of this formula, so none was compared."], "structure": {"cell": {"a": 3.992, "c": 4.897}, "sites": [["Pd", "1a", 0, 0, 0], ["Pt", "2d", "1/3", "2/3", 0.3324], ["Be", "1b", 0, 0, 0.5], ["Be", "2d", "1/3", "2/3", 0.831]], "relaxed_in": "r²SCAN", "before_relaxation": {"source": "a guess, made by putting other elements into another crystal's structure, and relaxing or resizing it with learned potentials", "space_group": "P-3m1", "cell": {"a": 3.994, "c": 4.902}, "sites": [["Pd", "1a", 0, 0, 0], ["Pt", "2d", "1/3", "2/3", 0.3311], ["Be", "1b", 0, 0, 0.5], ["Be", "2d", "1/3", "2/3", 0.8333]]}}, "values": {"formation_energy_eV_per_atom": -0.715, "energy_above_hull_meV_per_atom": 2, "cohesive_energy_eV_per_atom": 5.19, "band_gap_eV": 0.0, "states_at_fermi_level_per_eV_per_atom": 0.41, "unenhanced_sommerfeld_coefficient_mJ_per_K2_per_mol_of_atoms": 0.97, "density_g_per_cm3": 12.86, "volume_Å3_per_atom": 11.26, "magnetic_order": "none", "formation_energy_with_spin_orbit_eV_per_atom": -0.699, "band_gap_with_spin_orbit_eV": 0.0, "states_at_fermi_level_with_spin_orbit_per_eV_per_atom": 0.4, "dimensions_of_bonding": 3, "is_polar": false, "nearest_neighbours_Å": {"Pt–Be": 2.44, "Pd–Be": 2.45}, "neighbours": {"Pd": "8 Be at 2.45 Å and 6 Pt at 2.82 Å", "Pt": "8 Be (4 at 2.44, 3 at 2.45 and 1 at 2.46 Å), 3 Pd at 2.82 Å and 3 Pt at 2.83 Å", "Be1": "6 Pt at 2.45 Å, 2 Pd at 2.45 Å and 6 Be at 2.82 Å", "Be2": "5 Pt (4 at 2.44 and 1 at 2.46 Å), 3 Pd at 2.45 Å and 6 Be (3 at 2.82 and 3 at 2.84 Å)"}, "shortest_distances_of_other_pairs_Å": {"Pd–Pd": 3.99}, "lowest_mixture_of_other_formulas": [{"formula": "PdPt3Be4", "space_group": "P4/mmm", "share_of_atoms": 0.667, "formation_energy_eV_per_atom": -0.73, "structure_is_by_analogy": true}, {"formula": "PdPtBe2", "space_group": "Fm-3m", "share_of_atoms": 0.333, "formation_energy_eV_per_atom": -0.692, "structure_is_from": "the Materials Project"}], "energy_above_that_mixture_meV_per_atom": 2}, "notes_on_the_results": {"notes": ["The relaxed crystal is itself among the listed phases, one built by analogy with a form of Sc₃PdPt₂.", "No lower state came from starting with parallel or opposed spins."]}, "run_times": {"relaxation_and_ground_state": ["The learned potential PET-MAD, first guess at the structure, which DFT may not use (6 atoms): 12 s on 4 vCPUs (Intel Xeon).", "Our DFT code, r²SCAN single point, 10 runs: from 6 s (6 atoms, 525 k-points, light settings) to 13 s (12 atoms, 243 k-points, spin-polarised, light settings) on 4 vCPUs (Intel Xeon), summing to 89 s.", "Our DFT code, r²SCAN single point, 2 runs (12 atoms, spin-polarised, light settings): 14 s (350 k-points) and 19 s (432 k-points) on 16 vCPUs (Intel Xeon).", "Our DFT code, r²SCAN relaxation (6 atoms, 800 k-points, 6 steps): 15 s on 4 vCPUs (Intel Xeon).", "Our DFT code, r²SCAN relaxation (6 atoms, 1,470 k-points, 4 steps): 10 s on 16 vCPUs (Intel Xeon).", "Our DFT code, r²SCAN single point with band energies (6 atoms, 800 k-points, bands at 394 k-points): 16 s on 4 vCPUs (Intel Xeon).", "Our DFT code, r²SCAN single point with density of states (6 atoms, 288 k-points, 2,304-point k-mesh for the density of states): 13 s on 4 vCPUs (Intel Xeon).", "Our DFT code, r²SCAN+SOC single point with density of states (6 atoms, 288 k-points, 2,304-point k-mesh for the density of states): 14 s on 16 vCPUs (Intel Xeon).", "Together these used 25 vCPU-minutes."]}}